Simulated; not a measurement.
{"material": "Al0.67Sc0.33N with B on 8.33% of the cation sites, stress-free", "series": ["Wurtzites with 4 B on cation sites, in a cell of 48 formula units, stress-free: the host changes", "Al0.67Sc0.33N with n B on cation sites, in a cell of 48 formula units, stress-free: the number n changes", "Al0.67Sc0.33N with 4 X on cation sites, in a cell of 48 formula units, stress-free: the element X changes"], "method": "Plane-wave PAW DFT in our DFT code, with static nuclei, in a neutral periodic cell of 48 formula units, Al28Sc16B4N48. Structures were searched with the learned potential PET-MAD, which also proposed the steps, and relaxed on r²SCAN+rVV10's forces at the k-point (¼, ¼, ¼). Values in r²SCAN, PBEsol and LDA are each relaxed again in that functional, on its own lattice, and HSE06's are single points on the r²SCAN+rVV10 structures. Energies, gaps and charges are taken on four k-points that include Γ, after a search for lower electronic states, which also tries spin in the main method, and in the others if the gap is narrow. A gap is between the last filled and the first empty level there, a defect's included. The smooth cutoff is centred at 570 eV, or 510 eV in HSE06. The cell's size and c/a are free, and it keeps its hexagonal or cubic shape. The cations are in one fixed quasi-random arrangement. Coordinations are Hoppe's effective ones, with their weighted bond lengths. The layered structure is the wurtzite's own cell, relaxed with each column's mean buckling held at zero, so it needn't be a minimum. Rock salt and zinc blende have a quasi-random arrangement of their own. Two cells' levels are lined up by the mean electrostatic potential at their N atoms. There is no vibrational, surface or interface energy.", "known_errors": ["The checks against measurements give mean differences, for r²SCAN+rVV10 unless another method is named. Our marks were set beforehand. A value's is in brackets, and changes between compositions or stresses have to be within 50% of their size, with 80% going the right way.", "The lattice constant a, against AlScN and GaScN films: 0.8% off on 13 values (mark 1%); the changes are 31% off; 9 of 9 go the right way. This met our marks.", "The ratio c/a, against AlScN, AlBN, GaScN and ZnMgO films: 0.9% off on 20 values (mark 1.5%); the changes are 33% off; 12 of 12 go the right way. This met our marks.", "The HSE06 gap, against AlScN, AlBN, AlYN and ZnMgO films: 12% off on 13 values (mark 10%); the changes are 39% off; 7 of 8 go the right way. This missed our marks.", "The dopant's share past which rock salt is lower than wurtzite, against where it first appears in films: 33% off on 4 values (mark 25%). This missed our marks. It's 49% against 35 to 40% in AlScN, 37% against 58% in ZnMgO, and 19% against 30% in AlCrN.", "Other dopants weren't checked, nor the effects of vacancies or strain.", "VASP's r²SCAN+rVV10 differs by 1% on 7 energies (of 339 meV per formula unit on average).", "In undoped crystals, on 33 energies (of 350 meV per formula unit on average), the differences from the RPA are 3% for r²SCAN+rVV10, 5% for r²SCAN, 9% for PBEsol, 6% for LDA and 4% for HSE06.", "A doped cell's stress-free phases are searched twice, the second time harder. So a lower form may remain.", "Another quasi-random arrangement of the dopants changed 36 energies between phases by 5% on average, and 27 meV per formula unit at most."], "energy_over_the_wurtzite_phase_meV_per_formula_unit": {"layered hexagonal (held flat)": {"r²SCAN+rVV10": 138.0, "r²SCAN": 146.1, "PBEsol": 107.2, "LDA": 101.8, "HSE06": 139.1, "methods_agree_on_the_sign": "yes"}, "rock salt": {"r²SCAN+rVV10": 161.5, "r²SCAN": 198.7, "PBEsol": 95.4, "LDA": 77.1, "HSE06": 171.3, "methods_agree_on_the_sign": "yes"}, "zinc blende": {"r²SCAN+rVV10": 119.6, "r²SCAN": 118.5, "PBEsol": 111.7, "LDA": 115.7, "HSE06": 123.9, "methods_agree_on_the_sign": "yes"}}, "lowest_of_these": {"r²SCAN+rVV10": "wurtzite", "r²SCAN": "wurtzite", "PBEsol": "wurtzite", "LDA": "wurtzite", "HSE06": "wurtzite"}, "changes": {"from": "AlN with Sc on 33.3% of the cation sites, stress-free", "the layered hexagonal (held flat) phase's energy over the wurtzite phase's, in meV per formula unit": {"r²SCAN+rVV10": 62.4, "r²SCAN": 59.8, "PBEsol": 66.5, "LDA": 70.8, "HSE06": 65.0, "methods_agree_on_the_sign": "yes"}, "the rock salt phase's energy over the wurtzite phase's, in meV per formula unit": {"r²SCAN+rVV10": 59.6, "r²SCAN": 51.3, "PBEsol": 69.0, "LDA": 73.8, "HSE06": 62.3, "methods_agree_on_the_sign": "yes"}, "the zinc blende phase's energy over the wurtzite phase's, in meV per formula unit": {"r²SCAN+rVV10": 16.0, "r²SCAN": 16.4, "PBEsol": 12.8, "LDA": 12.5, "HSE06": 17.0, "methods_agree_on_the_sign": "yes"}, "the wurtzite phase's gap, in eV": {"r²SCAN+rVV10": -0.92, "r²SCAN": -0.96, "PBEsol": -0.84, "LDA": -0.82, "HSE06": -0.94, "methods_agree_on_the_sign": "yes"}, "the wurtzite phase's last filled and first empty levels, in eV": {"HSE06": [0.76, -0.18]}}, "phases": {"wurtzite": {"search": "PET-MAD relaxed 67 starts, of which 67 kept this phase, and r²SCAN+rVV10 refined 2.", "r²SCAN+rVV10": {"a_A": 3.245, "c_A": 4.92, "c_over_a": 1.516, "mean_u": 0.4027, "least_and_most_buckling_of_a_column_A": [-0.09, 0.8], "volume_per_cation_site_A3": 22.43, "by_element": {"Al": {"coordination": 4.0, "bond_A": 1.901, "bader_charge_e": 2.49}, "Sc": {"coordination": 4.1, "bond_A": 2.088, "bader_charge_e": 1.89}, "B": {"coordination": 2.9, "bond_A": 1.508, "bader_charge_e": 2.25}, "N": {"coordination": 3.1, "bond_A": 1.843, "bader_charge_e": -2.27}}}, "r²SCAN": {"a_A": 3.247, "c_A": 4.942}, "PBEsol": {"a_A": 3.252, "c_A": 4.894}, "LDA": {"a_A": 3.229, "c_A": 4.837}, "gap_eV": {"r²SCAN+rVV10": 2.78, "r²SCAN": 2.79, "PBEsol": 2.35, "LDA": 2.32, "HSE06": 3.64}}, "layered hexagonal (held flat)": {"r²SCAN+rVV10": {"a_A": 3.36, "c_A": 4.418, "c_over_a": 1.315, "mean_u": 0.5, "least_and_most_buckling_of_a_column_A": [0.0, 0.0], "volume_per_cation_site_A3": 21.6, "by_element": {"Al": {"coordination": 4.1, "bond_A": 1.944, "bader_charge_e": 2.51}, "Sc": {"coordination": 4.6, "bond_A": 2.107, "bader_charge_e": 1.88}, "B": {"coordination": 2.7, "bond_A": 1.497, "bader_charge_e": 2.24}, "N": {"coordination": 3.5, "bond_A": 1.889, "bader_charge_e": -2.27}}}, "r²SCAN": {"a_A": 3.363, "c_A": 4.434}, "PBEsol": {"a_A": 3.368, "c_A": 4.387}, "LDA": {"a_A": 3.343, "c_A": 4.338}, "gap_eV": {"r²SCAN+rVV10": 1.89, "r²SCAN": 1.93, "PBEsol": 1.47, "LDA": 1.39, "HSE06": 2.72}, "last_filled_and_first_empty_levels'_shifts_from_the_wurtzite_phase_eV": {"HSE06": [0.73, -0.19]}}, "rock salt": {"search": "PET-MAD relaxed 59 starts, of which 59 kept this phase, and r²SCAN+rVV10 refined 2.", "r²SCAN+rVV10": {"a_A": 4.23, "volume_per_cation_site_A3": 18.92, "by_element": {"Al": {"coordination": 5.4, "bond_A": 2.045, "bader_charge_e": 2.52}, "Sc": {"coordination": 5.6, "bond_A": 2.163, "bader_charge_e": 1.89}, "B": {"coordination": 2.9, "bond_A": 1.504, "bader_charge_e": 2.24}, "N": {"coordination": 4.5, "bond_A": 1.953, "bader_charge_e": -2.29}}}, "r²SCAN": {"a_A": 4.238}, "PBEsol": {"a_A": 4.225}, "LDA": {"a_A": 4.189}, "gap_eV": {"r²SCAN+rVV10": 1.99, "r²SCAN": 2.02, "PBEsol": 1.53, "LDA": 1.47, "HSE06": 2.8}, "last_filled_and_first_empty_levels'_shifts_from_the_wurtzite_phase_eV": {"HSE06": [0.29, -0.55]}}, "zinc blende": {"search": "PET-MAD relaxed 67 starts, of which 67 kept this phase, and r²SCAN+rVV10 refined 5.", "r²SCAN+rVV10": {"a_A": 4.491, "volume_per_cation_site_A3": 22.64, "by_element": {"Al": {"coordination": 4.0, "bond_A": 1.905, "bader_charge_e": 2.48}, "Sc": {"coordination": 4.0, "bond_A": 2.075, "bader_charge_e": 1.86}, "B": {"coordination": 3.2, "bond_A": 1.545, "bader_charge_e": 2.22}, "N": {"coordination": 3.2, "bond_A": 1.856, "bader_charge_e": -2.25}}}, "r²SCAN": {"a_A": 4.498}, "PBEsol": {"a_A": 4.491}, "LDA": {"a_A": 4.454}, "gap_eV": {"r²SCAN+rVV10": 2.16, "r²SCAN": 2.16, "PBEsol": 1.8, "LDA": 1.8, "HSE06": 2.87}, "last_filled_and_first_empty_levels'_shifts_from_the_wurtzite_phase_eV": {"HSE06": [0.23, -0.54]}}}, "r²SCAN+rVV10_structure_of_the_wurtzite_phase": {"cell_A": [[9.735, 0.0, 0.0], [0.0, 11.241, 0.0], [0.0, 0.0, 9.84]], "fractional_positions": {"Al": "0.0055 0.0071 0.0019; 0.1699 0.2461 0.0127; 0.9993 0.1622 0.2563; 0.9976 0.0110 0.5106; 0.1522 0.2594 0.4949; 0.9944 0.1869 0.7543; 0.1702 0.9348 0.2579; 0.9923 0.4959 0.5018; 0.0080 0.6726 0.7391; 0.1644 0.9242 0.7523; 0.3371 0.1727 0.2661; 0.5075 0.4081 0.2613; 0.5133 0.2494 0.5062; 0.3365 0.5004 0.0196; 0.5019 0.7444 0.9983; 0.5167 0.9203 0.2637; 0.5149 0.7448 0.5150; 0.5102 0.9080 0.7495; 0.8391 0.2414 0.9974; 0.6758 0.1608 0.2601; 0.6796 0.9965 0.5078; 0.8309 0.2550 0.5061; 0.6732 0.1616 0.7524; 0.8503 0.9159 0.2638; 0.6854 0.4949 0.5124; 0.8292 0.7494 0.5081; 0.6802 0.6519 0.7611; 0.8454 0.9185 0.7522", "Sc": "0.1492 0.4232 0.2224; 0.0045 0.4846 0.9277; 0.1580 0.7532 0.0216; 0.1541 0.7578 0.4662; 0.3419 0.0014 0.9989; 0.5104 0.2599 0.0008; 0.3435 0.0012 0.4934; 0.3230 0.1775 0.7356; 0.5024 0.4217 0.7419; 0.3496 0.6770 0.2495; 0.3301 0.4902 0.4742; 0.3194 0.6624 0.7388; 0.6782 0.9927 0.0012; 0.8250 0.4185 0.2315; 0.8410 0.7386 0.9994; 0.6752 0.6656 0.2490", "B": "0.1618 0.4223 0.6940; 0.9495 0.6512 0.2769; 0.7896 0.3864 0.7742; 0.6125 0.5206 0.0203", "N": "0.0029 0.0032 0.1963; 0.1669 0.2313 0.2052; 0.9909 0.1706 0.4503; 0.1428 0.4147 0.4349; 0.0026 0.0173 0.7010; 0.1417 0.2857 0.6894; 0.0070 0.1707 0.9456; 0.1797 0.4105 0.0002; 0.9739 0.5411 0.2007; 0.1797 0.7728 0.2306; 0.9723 0.6552 0.4305; 0.1548 0.9403 0.4469; 0.0402 0.5063 0.6953; 0.1540 0.7676 0.6875; 0.0063 0.6631 0.9251; 0.1617 0.9258 0.9455; 0.3493 0.0075 0.2257; 0.5082 0.2452 0.2147; 0.3329 0.1894 0.4651; 0.5272 0.4111 0.4563; 0.3408 0.9906 0.7076; 0.5159 0.2450 0.7011; 0.3306 0.1780 0.9454; 0.5064 0.4442 0.9549; 0.3475 0.4920 0.2227; 0.5196 0.7692 0.1883; 0.3478 0.6738 0.4665; 0.5262 0.9052 0.4558; 0.3036 0.4735 0.6897; 0.5187 0.7385 0.7065; 0.3366 0.6616 0.9685; 0.5089 0.8996 0.9381; 0.6819 0.9975 0.2144; 0.8377 0.2373 0.1899; 0.6729 0.1616 0.4542; 0.8341 0.4130 0.4447; 0.6765 0.9967 0.7025; 0.8228 0.2646 0.7005; 0.6791 0.1647 0.9419; 0.8239 0.3912 0.9165; 0.6426 0.4956 0.1660; 0.8632 0.7510 0.2146; 0.6715 0.6583 0.4611; 0.8434 0.9150 0.4583; 0.7048 0.4867 0.7045; 0.8356 0.7479 0.7028; 0.6549 0.6393 0.9595; 0.8562 0.9156 0.9423"}}, "run_times": ["one phase's search with PET-MAD, and its r²SCAN+rVV10 relaxations in our DFT code, 6 runs (96 atoms): 148 to 353 s each on 8 vCPUs (AMD EPYC).", "one route's r²SCAN+rVV10 relaxations and elastic bands in our DFT code, with starts and steps from PET-MAD (96 atoms): 759 s on 8 vCPUs (AMD EPYC).", "r²SCAN+rVV10 single points in our DFT code, with a search for lower electronic states and Bader charges (96 atoms): 473 s on 16 vCPUs (AMD EPYC).", "the phases, bands and saddle relaxed again in r²SCAN, in our DFT code, with steps from PET-MAD (96 atoms): 725 s on 8 vCPUs (AMD EPYC).", "r²SCAN single points in our DFT code, with a search for lower electronic states (96 atoms): 161 s on 16 vCPUs (AMD EPYC).", "the phases, bands and saddle relaxed again in PBEsol, in our DFT code, with steps from PET-MAD (96 atoms): 796 s on 8 vCPUs (AMD EPYC).", "PBEsol single points in our DFT code, with a search for lower electronic states (96 atoms): 59 s on 16 vCPUs (Intel Xeon).", "the phases, bands and saddle relaxed again in LDA, in our DFT code, with steps from PET-MAD (96 atoms): 786 s on 8 vCPUs (AMD EPYC).", "LDA single points in our DFT code, with a search for lower electronic states (96 atoms): 60 s on 16 vCPUs (AMD EPYC).", "HSE06 single points in our DFT code, with a search for lower electronic states (96 atoms): 44 s on one H200."]}